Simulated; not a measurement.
{"formula": "UB4O8", "space_group": "C2/c", "property": "magnetic ordering temperature, exchange couplings and magnons", "method": {"name": "r²SCAN+U (U = 1 eV on uranium) fit to collinear orders' energies, with a classical Monte Carlo", "program": "The DFT code and UppASD 6.0.2", "known_error": "Our tests had too few crystals with such spins to give its error."}, "notes": ["These values belong to the calculated collinear order, which may well not be the real one, and another order would have others.", "The couplings are from the energies of collinear orders, with the relaxed crystal held. 13 runs were made, in cells of up to 52 atoms. The k-meshes have 24 to 48 points.", "The Curie–Weiss temperature is much rougher than an ordering temperature, and can have the wrong sign where couplings compete.", "With the same couplings, quantum spins S would have mean-field and Curie–Weiss temperatures (S + 1)/S times as large as these classical ones.", "With a U the couplings and magnons may still be too strong. Classical spins order too low, which can hide that in the temperature.", "The remaining notes are on the crystal's structure and ground state.", "The ground state's moments on uranium are the spins alone, without the orbital moments that spin–orbit coupling brings. The real moments on uranium, and their order, may be quite different, or they may vanish.", "In our tests on UO₂, CeO₂ and CeF₃, the gap in r²SCAN+U was about 1 to 3 eV too narrow (against the measured gaps in Chen and Kaltsoyannis, J. Phys. Chem. C 126, 11426, 2022; Lukens et al., Chemical Science, 2023; and Itoh et al., Journal of Luminescence, 2009).", "r²SCAN+U can choose the wrong magnetic order, or give one to a crystal that really has none."], "caution": "Some of these results are doubtful; see the notes after them.", "structure": {"cell": {"a": 15.898, "b": 4.222, "c": 7.264, "beta": 114.11}, "sites": [["U", "4e", 0, 0.1632, 0.25], ["B", "8f", 0.1402, 0.3129, 0.9959], ["B", "8f", 0.1951, 0.1963, 0.7047], ["O", "8f", 0.0519, 0.231, 0.9967], ["O", "8f", 0.132, 0.1953, 0.8015], ["O", "8f", 0.1547, 0.3493, 0.5109], ["O", "8f", 0.2164, 0.1455, 0.1691]], "relaxed_in": "r²SCAN+U (U = 1 eV on uranium)", "starting_structure": "a calculated one from the Materials Project"}, "values": {"curie_temperature_K": null}, "ground_state": {"method": "r²SCAN+U", "program": "dft", "energy_above_hull_meV_per_atom": 0, "magnetic_order": "ferromagnetic", "kind_of_order_is_decided_in_this_method": false}, "notes_on_the_results": {"notes": ["Because of the f moments of U, none of the figures below is given as a value.", "They are fitted to E = −Σ J e·e over pairs of unit vectors, so a positive J favours parallel spins. There are 5 couplings, out to 7.3 Å, which take in those of longer bonds. Of the couplings, 2 are too small to tell from none, and taken as none. The fit has no separate term for one bond within that reach. The fit misses the energies by 0.01 meV per spin, where those energies span 0.61 meV per spin. The spins are U 2.0 μB, by the orders' net moments. Spin–orbit coupling is left out, and the functional describes the f moments of U badly, so what follows may be far from the truth. One of the orders lies 0.54 meV per spin below the calculated order.", "The chief couplings in meV, each with the first atom's number of such neighbours: U–U −0.18 (2 at 3.88 Å), −0.09 (2 at 4.22 Å), +0.13 (2 at 4.61 Å).", "All of one atom's couplings add up to: U −0.29 meV.", "Cooled in UppASD, the model ends in a spiral or canted state, 0.55 meV per spin below this order. In that state the U–U pairs at 3.88 Å that are parallel in this order have a mean cosine of −1.00, and the U–U pairs at 4.22 Å that are parallel in this order have a mean cosine of −1.00.", "In a classical Monte Carlo (UppASD) the cooled state orders at 1.4 K, against 3.1 K in mean field. That state isn't the collinear order that was calculated. In one direction its order has next to no stiffness, since its layers or chains are hardly coupled or since couplings cancel, and a lone layer or chain of such spins never quite orders. So the Monte Carlo's figure is only an estimate: the temperature at which the order spreads across the finite sample that was simulated, or across one of its layers. Whether and where the real crystal orders would depend on its anisotropy and on quantum fluctuations, which are left out. The Curie–Weiss temperature is −1.1 K.", "The remaining notes are on the crystal's structure and ground state.", "The magnetic order is undecided, since the lowest states are too close to rank with confidence.", "The gap depends on the order: in r²SCAN+U and on the same k-points, another state, with opposed spins and no net moment, has a gap that is 0.46 eV wider."]}, "run_times": {"this_property": ["r²SCAN+U single point, 13 runs (spin-polarised): from 19 s (26 atoms, 48 k-points) to 99 s (52 atoms, 36 k-points) on 16 vCPUs (AMD EPYC), summing to 9.3 min.", "UppASD, classical Heisenberg Monte Carlo temperature scan with the model's ground state (2 spins and 6 couplings per cell, supercells of some thousands of spins): 44 s on 16 vCPUs (AMD EPYC).", "Together these used 2.7 vCPU-hours."]}}